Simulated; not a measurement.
{"formula": "Mg3Pd4Au", "space_group": "Pmmm", "property": "optical response and colour of a metal", "method": {"name": "r²SCAN", "program": "dft", "known_error": "In our tests on 21 metals, its reflectance near 633 nm missed the measured one by 4 percentage points in the median, but by 19 to 28 in copper, TiN and AuAl₂, and in an earlier test by 38 in VN."}, "notes": ["The spectrum is that of independent particles, without local fields or spin–orbit coupling. The free electrons' damping isn't calculated, but taken as 0.1 eV. The transitions between bands are smeared by 0.1 eV, and their lifetimes, which would smooth peaks and dips, are left out.", "A reflectance is a flat surface's at normal incidence, and the colour is that of its mirror reflection in daylight. They and ε are means over polarisations. The film is free-standing and has that mean ε, and the sunlight is AM1.5G. The sphere is far smaller than the wavelength, and a value for a range is a mean over photon energy.", "The lowest plasmon is taken as the first energy at which ε₁ rises through zero with an ε₂ under 2, or under 5 if that zero is sharp."], "structure": {"cell": {"a": 3.601, "b": 4.181, "c": 8.385}, "sites": [["Mg", "1a", 0, 0, 0], ["Mg", "2r", 0, 0.5, 0.2615], ["Pd", "1f", 0.5, 0.5, 0], ["Pd", "1h", 0.5, 0.5, 0.5], ["Pd", "2s", 0.5, 0, 0.2434], ["Au", "1c", 0, 0, 0.5]], "relaxed_in": "r²SCAN", "starting_structure": "a calculated one from the Alexandria database"}, "values": {"unscreened_plasma_energy_of_free_electrons_eV": 5.42, "least_unscreened_plasma_energy_over_polarisations_eV": 4.69, "polarisation_of_plasmon_and_onset": "along a", "lowest_plasmon_eV": null, "interband_onset_eV": null, "reflectance_percent": {"450 nm": 58, "550 nm": 61, "633 nm": 63, "650 nm": 64}, "permittivity_at_633_nm": {"ε1": -8.3, "ε2": 16}, "interband_ε2": {"0.5 eV": 79, "0.75 eV": 37, "1 eV": 24, "1.25 eV": 25, "1.5 eV": 20, "2 eV": 15, "3 eV": 7.9, "5 eV": 4.7}, "plasmonic_quality_−ε1/ε2_at_633_nm": 0.53, "colour_CIELAB": {"L*": 82, "a*": 0, "b*": 3, "C*": 3}, "sunlight_absorbed_by_an_opaque_piece_percent": 33, "daylight_through_a_10_nm_film_percent": 29, "width_of_hyperbolic_range_eV": 0.0, "absorption_of_a_small_sphere_in_water_um2_per_um3": {"400 to 700 nm": 22, "700 to 1350 nm": 5.0}, "mean_interband_ε2_from_800_to_2500_nm": 34}, "ground_state": {"method": "r²SCAN", "program": "dft", "energy_above_hull_meV_per_atom": 2, "magnetic_order": "none"}, "notes_on_the_results": {"notes": ["The free electrons' plasma energy is 5.42 eV (6.0 along a, 5.5 along b and 4.7 along c). The plasmon is given for light polarised along a, where the crystal conducts best. That polarisation's ε₁ first rises through zero at 7.61 eV, but with an ε₂ of 2.4 that is too damped to count as a plasmon. With such a loss a zero counts only if its width is under a fifth of its energy, and this one's width is 5.35 eV. That polarisation has no plasmon up to 24 eV.", "For light polarised along a, the ε₂ of the transitions between bands is already over 1 at 0.3 eV, the lowest energy that is looked at, so no onset is given.", "At 633 nm, by axis, ε is −12 + 12i along a, −6.7 + 18i along b and −5.9 + 17i along c. Depending on the polarisation, it reflects 70% along a, 60% along b and 59% along c, a contrast of 12 points by the unrounded values.", "The absorption of a small sphere of it in water has no strong, clear peak between 0.5 and 5 eV, but rises to 94 μm² per μm³ by 5 eV. The sphere's plasmon needs ε₁ near −3.5 and a small ε₂.", "From 6.93 eV to 7.61 eV, ε₁ is negative for one polarisation and positive for another. But to count as hyperbolic it has to be larger in size than ε₂ in both, and no such range is 0.05 eV wide. Within that stretch it comes nearest at 7.12 eV, where ε is −0.21 + 2.7i along a, −0.04 + 2.8i along b and 0.21 + 2.8i along c."]}, "run_times": {"this_property": ["r²SCAN single point with independent-particle optics (8 atoms, 504 k-points, 252-point k-mesh for the optics, 122 bands, k·p interpolation between the k-points): 52 s on 4 vCPUs (Intel Xeon 6975P-C)."]}}